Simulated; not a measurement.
{"formula": "GaPO4", "space_group": "C222_1", "property": "surface energy and band edges", "of": {"face": "(0 1 1)", "termination": "2 O, with O at 0.34 Å beneath it as cut"}, "method": {"name": "r²SCAN on a slab, with HSE06 for the band edges that are marked so", "program": "dft", "known_error": "In our tests on ten faces, ionisation energies were on average 0.4 eV off in HSE06 and 0.8 in r²SCAN, and up to 1.1 and 1.7 too low (MgO), and seven faces' affinities 0.3 and 0.4 eV off on average, and up to 0.9 and 1.2; the surface energy is untested."}, "notes": ["The cut parts groups that share a corner in the crystal, and leaves the bridging O on only one of them. Such a face may bond again in a way that wasn't found, and lie much lower.", "The band edges are the crystal's own, and leave out the face's states in the gap.", "The cut parts a slightly buckled plane of atoms, and a face that ends in the whole plane can have very different values.", "The cut breaks 5.9 Ga–O (1.82 Å) bonds per nm², for the two new faces together.", "The slab is bare and stoichiometric. A learned potential (PET-OMat) chose its cut and starting positions, from which r²SCAN relaxed it, with its middle held. A reconstruction may have been missed.", "The remaining notes are on the crystal's structure and ground state.", "A real form can lie above another if it is made at high pressure or temperature. DFT can also misrank two forms, as r²SCAN puts rutile above anatase, and hcp Co above bcc.", "The gap in r²SCAN is typically 20 to 30% too narrow, by our tests."], "caution": "Some of these results are doubtful; see the notes after them.", "values": {"surface_energy_J_per_m2": 0.92, "ionisation_energy_eV": 9.45, "electron_affinity_eV": 4.09, "ionisation_energy_hse06_eV": 10.36, "electron_affinity_hse06_eV": 3.74, "gap_at_face_eV": 4.0, "filled_surface_states_above_valence_top_eV": 1.24, "empty_surface_states_below_conduction_bottom_eV": 0.12, "tensile_surface_stress_averaged_over_directions_N_per_m": 0.5, "outer_atoms_move_out_from_slab_middle_A": {"O": {"least": -0.45, "greatest": -0.17}}}, "structure": {"cell": {"a": 6.963, "b": 6.986, "c": 6.887}, "sites": [["Ga", "4a", 0.1842, 0, 0], ["P", "4b", 0, 0.3198, 0.25], ["O", "8c", 0.0272, 0.1984, 0.0664], ["O", "8c", 0.1773, 0.4463, 0.2827]], "relaxed_in": "r²SCAN", "starting_structure": "a measured one from the Crystallography Open Database", "slab": {"atoms": 96, "thickness_A": 19.6, "surface_cell": {"a": 6.96, "b": 9.81, "gamma": 90.0}}}, "ground_state": {"method": "r²SCAN", "program": "dft", "energy_above_hull_meV_per_atom": 8, "magnetic_order": "none"}, "notes_on_the_results": {"notes": ["Relaxing moves O atoms by up to 1.6 Å, so the values are of a face that has rearranged, and may no longer end as it was cut.", "The surface stress isn't converged with thickness: a thinner slab gives 0.3 N/m.", "The remaining notes are on the crystal's structure and ground state.", "The crystal lies 8 meV per atom above another structure of this formula, a measured one (COD 1518035) in space group P3_121."]}, "run_times": {"this_property": ["The learned potential PET-OMat, first guess at the structure, which DFT may not use (12 atoms): 10 s on 4 vCPUs (Intel Xeon).", "The learned potential PET-OMat, screening and relaxations of candidate slabs, 3 runs (at most 128 atoms): from 2.0 min (1 face) to 9.1 min (12 faces) on 16 vCPUs (Intel Xeon), summing to 13 min.", "r²SCAN relaxation in a fixed cell (60 atoms, 6 k-points, cell with vacuum, 5 steps): 21 s on 16 vCPUs (AMD EPYC).", "r²SCAN relaxation in a fixed cell (36 atoms, 12 k-points, cell with vacuum, 12 steps): 5 s on one H100 GPU.", "r²SCAN single point, 4 runs: from 6 s (12 atoms, 75 k-points) to 58 s (60 atoms, 9 k-points, cell with vacuum) on 4 vCPUs, summing to 1.7 min.", "r²SCAN relaxation in a fixed cell, 4 runs (cell with vacuum): from 21 s (48 atoms, 9 k-points, 8 steps) to 89 s (72 atoms, 9 k-points, 17 steps) on 16 vCPUs, summing to 3.8 min.", "r²SCAN single point, 5 runs (cell with vacuum): from 21 s (72 atoms, 9 k-points) to 48 s (96 atoms, 9 k-points) on 16 vCPUs (Intel Xeon), summing to 2.4 min.", "r²SCAN single point, 3 runs: from 39 s (24 atoms, 36 k-points) to 78 s (48 atoms, 4 k-points, cell with vacuum) on 4 vCPUs (Intel Xeon), summing to 3.0 min.", "r²SCAN single point with band energies, 3 runs (cell with vacuum): from 96 s (72 atoms, 9 k-points, bands at 16 k-points) to 2.3 min (96 atoms, 9 k-points, bands at 14 k-points) on 16 vCPUs (Intel Xeon), summing to 5.5 min.", "r²SCAN single point with band energies, 2 runs (12 atoms, bands at 1 k-point): 4 s (32 k-points) and 4 s (45 k-points) on 4 vCPUs (AMD EPYC).", "HSE06 single point with band energies (12 atoms, 32 k-points, bands at 1 k-point): 19 s on 16 vCPUs (AMD EPYC).", "HSE06 single point, 3 runs (cell with vacuum): from 35 s (48 atoms, 4 k-points) to 1.7 min (60 atoms, 4 k-points) on 16 vCPUs, summing to 3.6 min.", "Together these used 8.1 vCPU-hours and 5 s of an H100.", "These runs were for 3 cuts of its faces together."]}}